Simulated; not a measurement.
{"material": "Pnma GeSe(100) on F-43m InSb(110)", "family": "junctions of semiconductors and insulators", "design": {"substrate": "InSb", "film": "GeSe", "fit": 1}, "method": "One abrupt interface between two stoichiometric slabs in vacuum, at 0 K, with the film strained to the substrate. Indices are on the axes of each space group's standard setting. Each crystal was relaxed beforehand in r²SCAN+rVV10 in VASP. The learned potential PET-MAD ranked its faces and endings, and with D3 chose the arrangement, and but for magnetic metals and some other magnets set the film's thinning and inner displacements and each slab's far face, which DFT holds as they are. r²SCAN+rVV10 in our DFT code (PAW, 480 eV, dipole correction) relaxed up to 6 Å on each side of the interface, and the same atoms of each slab alone, for up to three pairs of endings. The values are those of the pair with the highest work of separation less the cost of its two cuts, which is the potential's less what the bare slabs gain in DFT. Band edges are those of the unstrained bulk crystals in HSE06, plus any spin–orbit shift from r²SCAN in VASP, lined up by the atoms' potentials in each slab's middle, and followed to the interface along any field there.", "check_against_measurements": {"summary": "The valence offsets were compared with published measurements on 103 pairs, whatever face was measured, and the conduction offsets on 40, many of them derived from measured gaps. They were 0.91 and 0.93 eV off (root mean square). Half of the valence offsets were within 0.38 eV, but 19 missed by over 1 eV, and the worst by 3.9 eV. Sorted afterwards, those with a face that is said to be made neutral by a partly filled plane, or with a warning of a field, did no better than predicting no change, and those with a gap of over 6 eV were about 1.2 eV off. The work and the dipole are unchecked. About a fifth of the library was added after this comparison: most of its magnets, ordered alloys and semimetals, every crystal of over 24 atoms, and those with Pr, Nd or a noble gas.", "properties": {"valence offset": {"bar": "missed, with a mean error in a change of 0.92 eV, against a bar of 0.35 and 1.76 for predicting no change", "least_change_taken_as_resolved": "0.95 eV"}, "conduction offset": {"bar": "missed, with a mean error in a change of 0.70 eV, against a bar of 0.35 and 1.42 for predicting no change", "least_change_taken_as_resolved": "0.95 eV"}}}, "known_limit": "Our DFT code often warns that a k-mesh, which is shifted off Γ, lacks the crystal's symmetry. For 107 bulk crystals with that warning, the HSE06 gaps were within 0.1 eV of VASP's. Its effect on the slabs is untested.", "warnings": ["Nothing tests how far the two crystals would react in time, or whether this interface could be grown. Other faces, endings or oxygen contents can give very different values."], "caution": "Some of these results are doubtful; see the notes after them.", "substrate": {"formula": "InSb", "space_group": "F-43m", "lattice_lengths_A": [6.528, 6.528, 6.528], "face": "(110)", "cells_in_the_ending": 1, "outer_planes_before_relaxing": "InSb, InSb at 2.3 Å", "on_the_relaxed_bare_face": "each element's outermost atom lies at a depth of 0.0 Å for Sb and 0.8 Å for In", "hse06_gap_eV": 0.09, "r2scan_rvv10_gap_without_spin_orbit_coupling_eV": 0.09, "spin_orbit_coupling_included": true, "bare_ionisation_energy_eV": 4.59, "bare_electron_affinity_eV": 4.51}, "film": {"formula": "GeSe", "space_group": "Pnma", "lattice_lengths_A": [10.904, 3.785, 4.571], "face": "(100)", "cells_in_the_ending": 1, "outer_planes_before_relaxing": "GeSe, GeSe at 2.6 Å", "on_the_relaxed_bare_face": "each element's outermost atom lies at a depth of 0.0 Å for Ge and 0.2 Å for Se", "note": "The lattice lengths are the unstrained crystal's, and the bare levels the strained film's.", "hse06_gap_eV": 1.33, "r2scan_rvv10_gap_without_spin_orbit_coupling_eV": 1.04, "spin_orbit_coupling_included": true, "bare_ionisation_energy_eV": 5.0, "bare_electron_affinity_eV": 3.67}, "fit": "5 cells of GeSe(100) on 3 of InSb(110), with [001] along [1-10], in 90.4 Å² and 160 atoms; the film is strained by +3.5% and +1.0% in the plane and −0.9% along its normal", "values": {"valence_offset_eV": -0.16, "conduction_offset_eV": 1.08, "work_of_separation_J_per_m2": 0.27, "shortest_distance_across_A": 3.14, "interface_dipole_eV": 0.25, "alignment": "straddling (type I), with the lower conduction edge in InSb and the higher valence edge in InSb"}, "standard_errors": {}, "definitions": {"valence_offset_eV": "The film's valence edge less the substrate's.", "conduction_offset_eV": "The film's conduction edge less the substrate's.", "work_of_separation_J_per_m2": "The energy to part the interface into two relaxed slabs, with the film still strained.", "shortest_distance_across_A": "The shortest distance between an atom of the substrate and one of the film.", "interface_dipole_eV": "How far joining raises the film's levels against the substrate's, from where a common vacuum level puts them."}, "search": ["the learned potential PET-MAD, with D3's dispersion, relaxed 32 placings, and has a work of separation of 0.26 J/m² for this one", "InSb ends, before relaxing and in one cell of its face, in InSb, InSb at 2.3 Å", "GeSe ends, before relaxing and in one cell of its face, in GeSe, GeSe at 2.6 Å"], "other_endings": [], "bonding": "shortest distance across 3.14 Å (Ge–Sb, the film's atom first); contacts within 1.17 times their covalent radii and 0.7 Å of both atoms' shortest: none", "structure": {"cell_A": [[4.616, 0.0, 0.0], [0.0, 19.583, 0.0], [0.0, 0.0, 64.0]], "symbols": "In Sb In Sb In Sb In Sb In Sb In Sb In Sb In Sb In Sb In Sb In Sb In Sb In Sb In Sb In Sb In Sb In Sb In Sb In Sb In Sb In Sb In Sb In Sb In Sb In Sb In Sb In Sb In Sb In Sb In Sb Ge Se Se Ge Ge Se Se Ge Ge Se Se Ge Ge Se Se Ge Ge Se Se Ge Ge Se Se Ge Ge Se Se Ge Ge Se Se Ge Ge Se Se Ge Ge Se Se Ge Ge Se Se Ge Ge Se Se Ge Ge Se Se Ge Ge Se Se Ge Ge Se Se Ge Ge Se Se Ge Ge Se Se Ge Ge Se Se Ge Ge Se Se Ge Ge Se Se Ge Ge Se Se Ge Ge Se Se Ge Ge Se Se Ge Ge Se Se Ge Ge Se Se Ge", "substrate_atoms": 60, "positions_from_the_learned_potential_A": [[2.3, 3.73, 8.42], [0.0, 5.1, 7.6], [0.01, 19.53, 10.1], [2.31, 1.58, 10.2], [2.31, 3.26, 12.47], [0.0, 4.9, 12.47], [0.0, 0.0, 14.78], [2.31, 1.63, 14.78], [2.31, 3.26, 17.08], [0.0, 4.9, 17.08], [0.0, 0.0, 19.39], [2.31, 1.63, 19.39], [2.31, 3.26, 21.7], [0.0, 4.9, 21.7], [0.0, 0.0, 24.01], [2.31, 1.63, 24.01], [2.31, 3.21, 26.36], [0.01, 4.84, 26.28], [4.56, 0.39, 28.17], [2.26, 1.82, 28.84], [2.3, 10.26, 8.42], [0.0, 11.63, 7.6], [0.01, 6.47, 10.1], [2.31, 8.11, 10.2], [2.31, 9.79, 12.47], [0.0, 11.42, 12.47], [0.0, 6.53, 14.78], [2.31, 8.16, 14.78], [2.31, 9.79, 17.08], [0.0, 11.42, 17.08], [0.0, 6.53, 19.39], [2.31, 8.16, 19.39], [2.31, 9.79, 21.7], [0.0, 11.42, 21.7], [0.0, 6.53, 24.01], [2.31, 8.16, 24.01], [2.3, 9.75, 26.36], [4.6, 11.39, 26.29], [0.06, 6.94, 28.12], [2.37, 8.34, 28.83], [2.3, 16.79, 8.42], [0.0, 18.15, 7.6], [0.01, 13.0, 10.1], [2.31, 14.64, 10.2], [2.31, 16.32, 12.47], [0.0, 17.95, 12.47], [0.0, 13.06, 14.78], [2.31, 14.69, 14.78], [2.31, 16.32, 17.08], [0.0, 17.95, 17.08], [0.0, 13.06, 19.39], [2.31, 14.69, 19.39], [2.31, 16.32, 21.7], [0.0, 17.95, 21.7], [0.0, 13.06, 24.01], [2.31, 14.69, 24.01], [2.28, 16.25, 26.39], [4.59, 17.9, 26.3], [4.55, 13.5, 28.12], [2.25, 14.88, 28.88], [4.48, 11.21, 56.4], [1.56, 9.25, 56.18], [3.88, 11.21, 53.95], [2.19, 9.25, 53.73], [1.08, 11.21, 50.96], [4.02, 9.25, 50.67], [1.71, 11.21, 48.48], [3.38, 9.26, 48.2], [4.51, 11.2, 45.55], [1.56, 9.25, 45.27], [3.87, 11.21, 43.08], [2.2, 9.24, 42.8], [1.08, 11.21, 40.15], [4.02, 9.25, 39.87], [1.71, 11.21, 37.68], [3.38, 9.26, 37.4], [4.52, 11.2, 34.56], [1.6, 9.26, 34.47], [3.94, 11.2, 32.06], [2.19, 9.25, 31.95], [4.48, 15.12, 56.4], [1.56, 13.16, 56.18], [3.88, 15.12, 53.95], [2.19, 13.17, 53.73], [1.08, 15.13, 50.96], [4.02, 13.16, 50.67], [1.71, 15.13, 48.48], [3.38, 13.18, 48.2], [4.51, 15.11, 45.55], [1.56, 13.16, 45.27], [3.87, 15.12, 43.08], [2.2, 13.16, 42.8], [1.08, 15.13, 40.15], [4.02, 13.16, 39.87], [1.71, 15.13, 37.68], [3.38, 13.18, 37.4], [4.57, 15.14, 34.62], [1.62, 13.16, 34.42], [3.95, 15.11, 32.15], [2.22, 13.17, 31.95], [4.48, 19.04, 56.4], [1.56, 17.08, 56.18], [3.88, 19.04, 53.95], [2.19, 17.08, 53.73], [1.08, 19.05, 50.96], [4.02, 17.08, 50.67], [1.71, 19.04, 48.48], [3.38, 17.09, 48.2], [4.51, 19.03, 45.55], [1.56, 17.08, 45.27], [3.87, 19.04, 43.08], [2.2, 17.07, 42.8], [1.08, 19.05, 40.15], [4.02, 17.08, 39.87], [1.71, 19.04, 37.68], [3.38, 17.09, 37.4], [4.53, 19.04, 34.53], [1.63, 17.1, 34.36], [3.95, 19.05, 32.02], [2.24, 17.04, 31.88], [4.48, 3.37, 56.4], [1.56, 1.42, 56.18], [3.88, 3.38, 53.95], [2.19, 1.42, 53.73], [1.08, 3.38, 50.96], [4.02, 1.41, 50.67], [1.71, 3.38, 48.48], [3.38, 1.43, 48.2], [4.51, 3.36, 45.55], [1.56, 1.41, 45.27], [3.87, 3.37, 43.08], [2.2, 1.41, 42.8], [1.08, 3.38, 40.15], [4.02, 1.41, 39.87], [1.71, 3.38, 37.68], [3.38, 1.43, 37.4], [4.53, 3.38, 34.6], [1.6, 1.41, 34.49], [3.94, 3.36, 32.12], [2.2, 1.43, 31.98], [4.48, 7.29, 56.4], [1.56, 5.33, 56.18], [3.88, 7.29, 53.95], [2.19, 5.33, 53.73], [1.08, 7.3, 50.96], [4.02, 5.33, 50.67], [1.71, 7.29, 48.48], [3.38, 5.34, 48.2], [4.51, 7.28, 45.55], [1.56, 5.33, 45.27], [3.87, 7.29, 43.08], [2.2, 5.32, 42.8], [1.08, 7.3, 40.15], [4.02, 5.33, 39.87], [1.71, 7.29, 37.68], [3.38, 5.34, 37.4], [4.54, 7.3, 34.6], [1.62, 5.33, 34.36], [3.92, 7.3, 32.12], [2.23, 5.32, 31.91]], "relaxed_positions_A": [[2.3, 3.73, 8.42], [0.0, 5.1, 7.6], [0.01, 19.53, 10.1], [2.31, 1.58, 10.2], [2.31, 3.26, 12.47], [0.0, 4.9, 12.47], [0.0, 0.0, 14.78], [2.31, 1.63, 14.78], [2.31, 3.26, 17.08], [0.0, 4.9, 17.08], [0.0, 0.0, 19.39], [2.31, 1.63, 19.39], [2.31, 3.26, 21.7], [0.0, 4.9, 21.7], [0.0, 0.0, 24.01], [2.31, 1.63, 24.01], [2.31, 3.2, 26.37], [0.01, 4.84, 26.29], [4.55, 0.41, 28.19], [2.24, 1.86, 28.88], [2.3, 10.26, 8.42], [0.0, 11.63, 7.6], [0.01, 6.47, 10.1], [2.31, 8.11, 10.2], [2.31, 9.79, 12.47], [0.0, 11.42, 12.47], [0.0, 6.53, 14.78], [2.31, 8.16, 14.78], [2.31, 9.79, 17.08], [0.0, 11.42, 17.08], [0.0, 6.53, 19.39], [2.31, 8.16, 19.39], [2.31, 9.79, 21.7], [0.0, 11.42, 21.7], [0.0, 6.53, 24.01], [2.31, 8.16, 24.01], [2.29, 9.74, 26.37], [4.6, 11.38, 26.29], [0.05, 6.95, 28.13], [2.35, 8.37, 28.85], [2.3, 16.79, 8.42], [0.0, 18.15, 7.6], [0.01, 13.0, 10.1], [2.31, 14.64, 10.2], [2.31, 16.32, 12.47], [0.0, 17.95, 12.47], [0.0, 13.06, 14.78], [2.31, 14.69, 14.78], [2.31, 16.32, 17.08], [0.0, 17.95, 17.08], [0.0, 13.06, 19.39], [2.31, 14.69, 19.39], [2.31, 16.32, 21.7], [0.0, 17.95, 21.7], [0.0, 13.06, 24.01], [2.31, 14.69, 24.01], [2.28, 16.25, 26.39], [4.58, 17.91, 26.31], [4.54, 13.49, 28.14], [2.23, 14.9, 28.9], [4.55, 11.2, 56.33], [1.63, 9.25, 56.11], [3.95, 11.2, 53.89], [2.26, 9.25, 53.66], [1.15, 11.21, 50.89], [4.09, 9.24, 50.61], [1.78, 11.21, 48.42], [3.46, 9.26, 48.14], [4.58, 11.19, 45.49], [1.63, 9.24, 45.21], [3.94, 11.2, 43.01], [2.27, 9.24, 42.73], [1.15, 11.21, 40.09], [4.09, 9.24, 39.81], [1.78, 11.21, 37.61], [3.46, 9.26, 37.33], [4.53, 11.2, 34.56], [1.61, 9.25, 34.47], [3.93, 11.21, 32.05], [2.19, 9.26, 31.97], [4.55, 15.12, 56.33], [1.63, 13.16, 56.11], [3.95, 15.12, 53.89], [2.26, 13.16, 53.66], [1.15, 15.13, 50.89], [4.09, 13.16, 50.61], [1.78, 15.12, 48.42], [3.46, 13.17, 48.14], [4.58, 15.11, 45.49], [1.63, 13.16, 45.21], [3.94, 15.12, 43.01], [2.27, 13.15, 42.73], [1.15, 15.13, 40.09], [4.09, 13.16, 39.81], [1.78, 15.12, 37.61], [3.46, 13.17, 37.33], [4.57, 15.14, 34.62], [1.63, 13.16, 34.4], [3.94, 15.12, 32.15], [2.23, 13.17, 31.95], [4.55, 19.04, 56.33], [1.63, 17.08, 56.11], [3.95, 19.04, 53.89], [2.26, 17.08, 53.66], [1.15, 19.04, 50.89], [4.09, 17.08, 50.61], [1.78, 19.04, 48.42], [3.46, 17.09, 48.14], [4.58, 19.03, 45.49], [1.63, 17.08, 45.21], [3.94, 19.04, 43.01], [2.27, 17.07, 42.73], [1.15, 19.04, 40.09], [4.09, 17.08, 39.81], [1.78, 19.04, 37.61], [3.46, 17.09, 37.33], [4.54, 19.04, 34.53], [1.64, 17.09, 34.36], [3.95, 19.06, 32.02], [2.24, 17.07, 31.89], [4.55, 3.37, 56.33], [1.63, 1.41, 56.11], [3.95, 3.37, 53.89], [2.26, 1.42, 53.66], [1.15, 3.38, 50.89], [4.09, 1.41, 50.61], [1.78, 3.37, 48.42], [3.46, 1.42, 48.14], [4.58, 3.36, 45.49], [1.63, 1.41, 45.21], [3.94, 3.37, 43.01], [2.27, 1.4, 42.73], [1.15, 3.38, 40.09], [4.09, 1.41, 39.81], [1.78, 3.37, 37.61], [3.46, 1.42, 37.33], [4.54, 3.37, 34.6], [1.62, 1.41, 34.48], [3.93, 3.36, 32.11], [2.21, 1.42, 31.99], [4.55, 7.29, 56.33], [1.63, 5.33, 56.11], [3.95, 7.29, 53.89], [2.26, 5.33, 53.66], [1.15, 7.29, 50.89], [4.09, 5.33, 50.61], [1.78, 7.29, 48.42], [3.46, 5.34, 48.14], [4.58, 7.28, 45.49], [1.63, 5.33, 45.21], [3.94, 7.29, 43.01], [2.27, 5.32, 42.73], [1.15, 7.29, 40.09], [4.09, 5.33, 39.81], [1.78, 7.29, 37.61], [3.46, 5.34, 37.33], [4.55, 7.29, 34.6], [1.62, 5.33, 34.35], [3.92, 7.3, 32.11], [2.24, 5.32, 31.9]], "largest_force_eV_per_A": 0.034}, "notes_on_the_results": {"warnings": ["r²SCAN inverts InSb's bands, at least with spin–orbit coupling, so its shifts are those of its p and s levels at Γ, which were told apart once beforehand. Its edges are less sure for that.", "The calculated cell of GeSe differs in shape from its measured one by over 5%, so the fit and the strains may not be the real crystal's."]}, "run_times": ["structure search with the learned potential PET-MAD and D3 (160 atoms): 346 s on 16 vCPUs (AMD EPYC).", "r²SCAN+rVV10 potentials and edges of a bulk crystal in our DFT code, 2 runs (2 to 8 atoms): 5 to 7 s each on 16 vCPUs (AMD EPYC).", "HSE06 band edges of a bulk crystal in our DFT code, 2 runs (2 to 8 atoms): 6 to 10 s each on 16 vCPUs (AMD EPYC).", "r²SCAN+rVV10 relaxation of a slab in our DFT code, 3 runs (60 to 160 atoms): 181 to 1,253 s each on 16 vCPUs (AMD EPYC, Intel Xeon).", "r²SCAN+rVV10 single point of a slab in our DFT code (160 atoms): 247 s on 60 vCPUs (Intel Xeon).", "r²SCAN+rVV10 single point of a slab in our DFT code, 2 runs (60 to 100 atoms): 75 to 139 s each on 16 vCPUs (AMD EPYC)."]}